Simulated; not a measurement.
{"material": "amorphous Si₅₇Sr₂₀Ca₁₅Al₈ oxynitride with 51% N", "family": "silicate glasses and oxynitrides", "design": {"base": "Si", "second": "Al", "second_percent": 8, "third": "Sr", "third_percent": 20, "fourth": "Ca", "fourth_percent": 15, "nitrogen": 51}, "nominal_atomic_percent": {"Al": 3.5, "Ca": 6.57, "N": 28.66, "O": 27.54, "Si": 24.97, "Sr": 8.76}, "method": "One cell of this glass, which learned potentials quenched from the melt and DFT then relaxed. One cell's values scatter about the glass's. Springs kept the hot anions from pairing. So fast a quench leaves more disorder than a real glass has, and the composition may really crystallise or unmix. VASP then calculated the cells in r²SCAN+rVV10 at one k-point, without spin. A cell counts as relaxed if no force is over 0.15 eV/Å. A learned potential proposes how the ions follow a strain or a field, and directions in which it slides are pinned. That can leave one cell's modulus a fifth too high. The moduli are Voigt's averages, an upper bound. Neighbours are counted within 1.32 times the cation's usual distance to its three nearest anions, and their means are over the cations. The mean bond length averages each kind of bond's median. The formation energy is from the elements' crystals and molecules, whose runs had their own cutoff and k-meshes, with no correction. The electrons' responses are plain r²SCAN's. The spectrum is of independent electrons on a finer mesh, with the empty bands raised by HSE06's shift. Tauc's line is fitted where α is 30,000 to 200,000 per cm, and no gap is given where it ends well below the cells' lowest transitions. The index is at 633 nm, from ε∞ in a finite field, with that spectrum's dispersion.", "check_against_measurements": {"summary": "Against measurements on dense films and bulk glasses of oxides and oxynitrides, this method's mean error, and its root-mean-square error in a change, were: density 1% low and 5% (45 cases); Young's modulus 18% low and 21% (29 cases); index 1% high and 3% (34 cases); dielectric constant κ 3% low and 37% (76 cases); Tauc gap 13% low and 23% (31 cases, and 1 with no value). Over amorphous materials of all sorts, they were 1% high and 2% for 50 bond lengths, and 1% high and 13% for 53 coordination numbers. No formation energy or thermal conductivity was compared.", "properties": {"density": {"bar": "met", "least_change_taken_as_resolved": "12%"}, "Young's modulus": {"bar": "missed, with an error in a change of 21% (23% among films), against a bar of 11% and 64% for predicting no change", "least_change_taken_as_resolved": "26%"}, "refractive index": {"bar": "missed, with an error in a change of 4.1% among films, against a bar of 3.5% and 19% for predicting no change", "least_change_taken_as_resolved": "7%"}, "dielectric constant κ": {"bar": "missed, with an error in a change of 37% (45% among films), against a bar of 15% and 90% for predicting no change", "least_change_taken_as_resolved": "57%"}, "Tauc gap": {"bar": "missed, with an error in a change of 23%, against a bar of 9% and 39% for predicting no change", "least_change_taken_as_resolved": "26%"}, "mean bond length": {"bar": "missed, with an error in a change of 2.7% among films, against a bar of 2% and 22% for predicting no change", "least_change_taken_as_resolved": "4%"}, "mean coordination number": {"bar": "missed, with an error in a change of 13% (15% among films), against a bar of 10% and 69% for predicting no change", "least_change_taken_as_resolved": "17%"}}}, "atoms_in_the_cell": {"Al": 3, "Ca": 7, "N": 29, "O": 27, "Si": 25, "Sr": 9}, "density_g_per_cm3": 3.215, "youngs_modulus_gpa": 99.112, "mean_coordination": 4.705, "mean_bond_length_angstrom": 2.109, "formation_energy_ev_per_atom": -2.128, "static_dielectric_constant": 10.966, "refractive_index": 1.844, "tauc_gap_ev": 4.095, "bulk_modulus_gpa": 78.342, "shear_modulus_gpa": 38.441, "electronic_dielectric_constant": 3.3, "hse06_gap_between_levels_at_gamma_ev": 3.251, "failures": [], "structure_from_the_learned_potential": {"cubic_cell_side_angstrom": 11.166, "positions_angstrom": {"Al": [[0.819, 9.722, 0.08], [5.286, 9.35, 4.974], [3.608, 3.014, 8.902]], "Ca": [[9.733, 7.048, 10.869], [5.648, 5.458, 4.276], [4.905, 1.404, 3.56], [9.336, 1.393, 11.151], [6.545, 10.017, 2.237], [10.797, 10.956, 6.085], [0.665, 7.225, 8.222]], "N": [[2.423, 0.167, 2.775], [10.763, 2.037, 6.703], [7.473, 0.566, 7.009], [4.264, 5.894, 2.395], [0.307, 5.687, 10.447], [1.803, 2.25, 8.756], [0.083, 9.765, 1.85], [1.089, 9.986, 4.484], [2.611, 9.779, 0.321], [4.893, 9.713, 9.786], [7.025, 6.238, 2.06], [6.261, 3.23, 4.096], [7.167, 8.644, 8.438], [8.886, 2.744, 2.767], [2.293, 1.466, 0.312], [5.129, 8.312, 1.06], [0.214, 0.139, 10.225], [8.834, 7.049, 4.205], [7.443, 11.125, 9.898], [8.472, 8.632, 1.807], [6.918, 6.862, 6.294], [10.696, 4.021, 8.247], [11.063, 1.129, 3.318], [11.12, 2.846, 10.816], [4.64, 4.284, 8.04], [8.259, 9.294, 5.909], [1.846, 3.788, 6.453], [11.14, 8.695, 10.019], [9.505, 10.264, 8.188]], "O": [[8.222, 5.22, 10.766], [6.229, 10.852, 4.722], [6.409, 8.32, 4.102], [9.002, 1.798, 8.877], [6.675, 1.238, 2.219], [0.835, 6.303, 5.799], [5.674, 5.732, 0.068], [3.252, 0.5, 5.333], [0.963, 10.005, 7.791], [9.592, 7.506, 7.611], [8.253, 3.666, 7.185], [1.564, 6.422, 2.181], [2.191, 4.025, 1.738], [4.654, 1.619, 8.744], [8.992, 0.099, 1.917], [5.048, 6.91, 8.205], [2.6, 6.209, 8.55], [3.514, 3.676, 10.626], [2.382, 4.819, 4.138], [8.764, 0.399, 4.529], [3.555, 5.96, 6.117], [6.902, 3.569, 1.204], [4.214, 2.423, 1.762], [5.097, 9.048, 6.664], [4.6, 10.951, 1.087], [9.796, 6.35, 1.871], [3.832, 9.372, 4.099]], "Si": [[2.711, 5.414, 2.637], [9.409, 1.247, 3.235], [2.084, 5.26, 5.734], [9.557, 2.81, 7.653], [3.049, 2.94, 0.834], [3.917, 5.753, 7.751], [1.064, 1.644, 10.232], [8.298, 0.346, 8.444], [0.837, 2.984, 7.497], [7.084, 5.113, 0.726], [7.661, 7.846, 5.097], [2.942, 0.101, 1.154], [6.014, 7.871, 7.331], [11.101, 4.238, 9.871], [4.311, 9.454, 0.178], [7.655, 10.912, 5.58], [8.5, 7.032, 2.541], [0.744, 10.886, 3.049], [5.39, 6.729, 1.462], [2.709, 10.494, 4.321], [6.489, 9.822, 9.476], [8.703, 8.85, 7.56], [7.16, 2.758, 2.735], [9.594, 9.778, 1.82], [11.049, 10.079, 9.018]], "Sr": [[2.668, 6.172, 10.918], [3.373, 10.891, 7.975], [1.725, 2.382, 4.442], [6.886, 5.296, 8.718], [6.01, 2.569, 6.649], [0.308, 7.646, 3.733], [9.546, 5.51, 6.102], [10.84, 4.283, 1.748], [5.681, 1.68, 11.014]]}}, "structure_relaxed_by_dft": {"cubic_cell_side_angstrom": 11.16, "positions_angstrom": {"Al": [[0.829, 9.717, 0.104], [5.294, 9.356, 4.949], [3.586, 3.012, 8.873]], "Ca": [[9.738, 7.022, 10.895], [5.719, 5.446, 4.266], [4.913, 1.354, 3.509], [9.266, 1.446, 0.031], [6.6, 10.013, 2.21], [10.771, 10.923, 6.122], [0.637, 7.193, 8.272]], "N": [[2.446, 0.187, 2.791], [10.746, 2.026, 6.702], [7.499, 0.575, 7.001], [4.274, 5.915, 2.46], [0.33, 5.693, 10.41], [1.768, 2.275, 8.777], [0.115, 9.756, 1.874], [1.09, 10.035, 4.507], [2.617, 9.8, 0.324], [4.883, 9.7, 9.794], [7.023, 6.228, 2.061], [6.242, 3.204, 4.048], [7.153, 8.642, 8.427], [8.87, 2.724, 2.72], [2.276, 1.49, 0.326], [5.154, 8.333, 1.092], [0.203, 0.139, 10.25], [8.851, 7.05, 4.196], [7.434, 11.107, 9.907], [8.507, 8.585, 1.767], [6.918, 6.869, 6.274], [10.652, 4.014, 8.248], [11.072, 1.171, 3.254], [11.068, 2.854, 10.825], [4.633, 4.275, 8.014], [8.283, 9.293, 5.908], [1.824, 3.792, 6.467], [11.108, 8.694, 10.057], [9.494, 10.257, 8.205]], "O": [[8.182, 5.266, 10.719], [6.255, 10.852, 4.704], [6.439, 8.335, 4.078], [8.98, 1.805, 8.896], [6.683, 1.228, 2.154], [0.805, 6.307, 5.815], [5.628, 5.746, 0.09], [3.308, 0.486, 5.346], [0.945, 9.988, 7.815], [9.575, 7.496, 7.635], [8.216, 3.647, 7.168], [1.574, 6.456, 2.172], [2.231, 4.071, 1.7], [4.612, 1.596, 8.715], [8.988, 0.064, 1.923], [5.043, 6.904, 8.181], [2.602, 6.228, 8.541], [3.534, 3.662, 10.593], [2.297, 4.809, 4.124], [8.798, 0.395, 4.525], [3.529, 5.958, 6.096], [6.911, 3.564, 1.147], [4.23, 2.417, 1.745], [5.1, 9.054, 6.643], [4.607, 10.955, 1.102], [9.783, 6.261, 1.872], [3.828, 9.349, 4.088]], "Si": [[2.71, 5.437, 2.649], [9.413, 1.239, 3.216], [2.055, 5.26, 5.733], [9.527, 2.796, 7.644], [3.068, 2.95, 0.82], [3.908, 5.75, 7.729], [1.031, 1.654, 10.25], [8.291, 0.345, 8.455], [0.81, 2.988, 7.508], [7.06, 5.127, 0.707], [7.68, 7.853, 5.085], [2.944, 0.129, 1.16], [6.008, 7.872, 7.316], [11.08, 4.237, 9.87], [4.31, 9.458, 0.203], [7.677, 10.908, 5.571], [8.513, 7.001, 2.534], [0.756, 10.908, 3.047], [5.385, 6.741, 1.495], [2.723, 10.49, 4.329], [6.475, 9.808, 9.474], [8.695, 8.847, 7.57], [7.15, 2.75, 2.684], [9.62, 9.747, 1.767], [11.025, 10.074, 9.051]], "Sr": [[2.711, 6.138, 10.911], [3.349, 10.841, 7.983], [1.726, 2.343, 4.5], [6.885, 5.299, 8.67], [5.975, 2.526, 6.615], [0.332, 7.666, 3.743], [9.526, 5.522, 6.121], [10.869, 4.217, 1.805], [5.665, 1.669, 10.975]]}}, "run_times": ["melt and quench on the learned potential PET-MAD-S 1.6 (with VASP's single points, to correct its pressure), 6 runs (96 to 103 atoms): 6,322 to 6,825 s each on 4 vCPUs (AMD EPYC).", "r²SCAN+rVV10 relaxation in VASP, 6 runs (96 to 103 atoms): 271 to 752 s each on 16 vCPUs (AMD EPYC, Intel Xeon).", "r²SCAN response to a field in VASP, 4 runs (98 to 100 atoms): 577 to 2,194 s each on 16 vCPUs (AMD EPYC, Intel Xeon).", "r²SCAN+rVV10 force constants in VASP, 4 runs (98 to 100 atoms): 603 to 851 s each on 16 vCPUs (AMD EPYC, Intel Xeon).", "r²SCAN+rVV10 elastic constants in VASP, 6 runs (96 to 103 atoms): 775 to 1,571 s each on 16 vCPUs (AMD EPYC, Intel Xeon).", "HSE06 levels in VASP, 4 runs (98 to 100 atoms): 92 to 236 s each on 16 vCPUs (AMD EPYC, Intel Xeon).", "r²SCAN optical spectrum in VASP, 4 runs (98 to 100 atoms): 499 to 656 s each on 16 vCPUs (AMD EPYC, Intel Xeon)."]}